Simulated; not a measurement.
{"formula": "RuPt2", "space_group": "Immm", "property": "electric field gradients and quadrupole couplings", "method": {"name": "r²SCAN", "program": "dft", "known_error": "These runs use the DFT code's usual PAW data, as the ground state did."}, "notes": ["The gradients are for atoms at rest. Vzz is the tensor's principal value of largest size. A coupling is the size of eQVzz/h, for the isotope's tabulated quadrupole moment Q (Stone, IAEA, INDC(NDS)-0833, 2021).", "Spin–orbit coupling is left out, which can move the gradients at and beside Pt. In our tests it moved some heavy elements' by next to nothing, and Bi's in Bi₂Se₃ by over half.", "We haven't compared a gradient at Pt with measurement, so the known error doesn't cover it.", "The gradients are those of the magnetic state, whose order, uneven filling of the orbitals or slight distortion can give a site a gradient or an asymmetry that the structure's symmetry forbids. Where it makes a site's atoms differ, the largest is given. An NQR line leaves out the hyperfine field of that order, which would split it.", "The remaining notes are on the crystal's structure and ground state.", "The magnetic orders were compared without spin–orbit coupling, which is strong on Ru, and can change which is lowest.", "r²SCAN can give a metal moments that are too large, or that the real one lacks, and can choose the wrong order."], "caution": "Some of these results are doubtful; see the notes after them.", "values": {"sites": {"Ru": {"Vzz_1e21_V_per_m2": -0.48, "asymmetry": 0.86, "isotope": "101Ru", "quadrupole_coupling_size_MHz": 5.39, "highest_NQR_line_MHz": 1.46}, "Pt": {"Vzz_1e21_V_per_m2": -1.95, "asymmetry": 0.03, "Vzz_axis": "along a (towards a neighbouring Pt)"}}}, "structure": {"cell": {"a": 2.745, "b": 3.907, "c": 8.263}, "sites": [["Ru", "2a", 0, 0, 0], ["Pt", "4i", 0, 0, 0.3362]], "relaxed_in": "r²SCAN", "starting_structure": "a calculated one, made by putting other elements into a structure from the Materials Project or the Crystallography Open Database and relaxing it with the learned potential PET-OMat"}, "ground_state": {"method": "r²SCAN", "program": "dft", "energy_above_hull_meV_per_atom": 46, "magnetic_order": "ferromagnetic"}, "notes_on_the_results": {"notes": ["By Löwdin's projections in the DFT code, Pt's d orbitals hold 8.88 electrons, and dxy + dx²−y² − (dxz + dyz)/2 − dz² is −0.02, with z along the axis of Vzz. These counts move charge from anions to cations, so they compare only between sites with like neighbours, and to about 0.03 electron. A positive imbalance makes Vzz more positive, but uneven p orbitals, which aren't counted, often outweigh it.", "The gradient at Pt is what is left of large parts that cancel.", "At Ru, a coarser mesh of k-points may change the gradient by up to a quarter, or by 0.04 × 10²¹ V/m² where it is small.", "Where the asymmetry is near 1, Vzz's sign and axis say little.", "The remaining notes are on the crystal's structure and ground state.", "Another structure of this formula, one from Alexandria in space group I4/mmm, lies 18 meV per atom below the crystal."]}, "run_times": {"this_property": ["r²SCAN single point with electric field gradients (3 atoms, 24,000 k-points, spin-polarised): 2.4 min on 16 vCPUs (Intel Xeon).", "r²SCAN single point with electric field gradients on a coarser k-mesh as a check (3 atoms, 9,000 k-points, spin-polarised): 2.4 min on 4 vCPUs (Intel Xeon).", "r²SCAN single point (3 atoms, 4,608 k-points, spin-polarised): 78 s on 4 vCPUs (AMD EPYC).", "Together these used 53 vCPU-minutes."]}}